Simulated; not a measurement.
{"formula": "LiIO3", "space_group": "P6_3", "property": "electronic permittivity and Born charges", "method": {"name": "HSE06 perturbation theory, with the ions held, on the structure from r²SCAN", "program": "dft", "known_error": "In our tests of HSE06 on 19 crystals without moments, the electronic permittivity was typically 2% from the measured one, and at worst 35% too low."}, "notes": ["The indices and the reflectance, at normal incidence, hold well below the gap and above the vibrations, and the polarisability is by Clausius and Mossotti's relation. A single permittivity is a mean over directions, and the single index and the reflectance follow from the mean electronic permittivity. The principal indices are listed lowest first, and the birefringence is their spread.", "Tensors have x along a and y in the plane of a and b, and a Born tensor is that of the atom at its site's listed position, with a row for each direction of the field.", "The structure's stability wasn't tested in HSE06.", "The values leave out spin–orbit coupling.", "The remaining notes are on the crystal's structure and ground state.", "The gap in r²SCAN is typically 20 to 30% too narrow, by our tests."], "structure": {"cell": {"a": 5.477, "c": 5.142}, "sites": [["Li", "2a", 0, 0, 0], ["I", "2b", "1/3", "2/3", 0.0716], ["O", "6c", 0.0956, 0.7551, 0.2376]], "relaxed_in": "r²SCAN", "starting_structure": "a measured one from the Crystallography Open Database"}, "values": {"electronic_permittivity": 3.29, "refractive_index": 1.81, "principal_refractive_indices": [1.723, 1.857, 1.857], "birefringence": 0.134, "reflectance_below_the_gap": 0.084, "electronic_polarisability_Å3_per_formula_unit": 6.9, "electronic_permittivity_tensor": [[3.45, 0, 0], [0, 3.45, 0], [0, 0, 2.97]], "born_charges_e": [{"site": "Li", "mean": 1.33, "tensor": [[1.45, -0.18, 0], [0.18, 1.45, 0], [0, 0, 1.09]]}, {"site": "I", "mean": 3.4, "tensor": [[3.64, 0, 0], [0, 3.64, 0], [0, 0, 2.93]]}, {"site": "O", "mean": -1.58, "tensor": [[-2.12, 0.23, 0.91], [0.11, -1.27, -0.01], [0.31, 0.16, -1.34]]}]}, "measured": ["The measured refractive index is 1.719, for light of 1,060 nm polarised along c (quoted by Nie, arXiv:0704.2323, 2007).", "The measured refractive index is 1.86, for light of 1,060 nm polarised in the basal plane (quoted by Nie, arXiv:0704.2323, 2007).", "An index that is measured with visible or near-infrared light lies above its long-wavelength limit, and the more so the nearer the light is to the gap.", "Measured: electronic permittivity 3.61 (in the basal plane, measured optical dielectric tensor).", "Measured: electronic permittivity 3.06 (along c, measured optical dielectric tensor).", "Measured: refractive index 1.883 (hexagonal, at 633 nm).", "Measured: refractive index 1.86 (single crystal).", "Measured: size of the birefringence 0.1406 (α, single crystal, at 1060 nm)."], "ground_state": {"method": "r²SCAN", "program": "dft", "energy_above_hull_meV_per_atom": 0, "magnetic_order": "none"}, "run_times": {"this_property": ["HSE06 single point (10 atoms, 3×3×3 k-mesh): 9 s on 16 vCPUs (AMD EPYC).", "HSE06 DFPT permittivity and Born charges with their ground state (10 atoms, 3×3×3 k-mesh, further k-points of its own for the field's response): 21 s on 16 vCPUs (AMD EPYC).", "Together these used 8.0 vCPU-minutes."]}}